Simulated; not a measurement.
{"step": "SiI2* → SiI* + I*", "face": "C54-TiSi₂(111)", "about": "Part of a network of reactions for the thermal atomic layer deposition of TiSi2 on itself. The slab was cut from the crystal at rev-vdW-DF2's lattice (a = 4.805, b = 8.267, c = 8.541 Å), and is 6.9 Å thick, with its lowest 42% of atoms held and Si outermost. In rev-vdW-DF2 it had the lowest surface energy of 26 endings of 9 low-index faces that aren't polar, each in its smallest cell, at chemical potentials midway between those of the film's equilibria with its two neighbouring solids. In rev-vdW-DF2's tests of this slab with Cl, CO and an adatom, a finer k-mesh than the energies' moved an energy of adsorption by up to 0.01 eV (1.1%), a wider cell (where the site was the same) by 0.006 eV (0.5%), and more held layers by 0.04 eV (3.5%), where the percentages are of those energies' mean size. The film is taken to be this form of the crystal, though it may grow in another, or be amorphous.", "method": "Plane-wave PAW DFT in our DFT code. rev-vdW-DF2 made the structures and vibrations, from starts that learned potentials proposed, and r²SCAN+rVV10, optB88-vdW and RPBE are single points on those structures. optB88-vdW is close kin to rev-vdW-DF2, so their agreement shows little, and RPBE has no dispersion, so it binds large fragments too weakly. A star marks what is adsorbed. Each fragment is alone in its cell on a clean face, where a film that grows is crowded and rough. Energies are electronic, with no zero-point energy unless they say so. The slab is Ti24Si48, with its lowest 30 atoms held, in a cell of 1.36 nm² by 22.5 Å, with a dipole correction. Its k-mesh is 2×2 shifted for structures and 3×3 for energies, which are extrapolated from a Gaussian smearing of 0.2 eV. Each energy had a search for lower electronic states. rev-vdW-DF2's also tested for a magnet, and the other methods have spin only where it found one. Wavenumbers are with the slab held still, so by the reduced mass the stretch of a bond to one of its atoms is too low, by up to about half where that atom is much the lighter. Reactants and products are each at their lowest found, and apart, from runs that aren't among those timed here. Free molecules and solids were relaxed in rev-vdW-DF2 too, in cells and meshes of their own, and each method has one cutoff for them and the slab. Atoms count as bonded within 1.22 times the sum of their covalent radii plus 0.1 Å, and hollows of different stacking aren't told apart.", "search": "The learned potential PET-MAD began 18 scans and 40 guesses with the bonds half made, and refined the lowest, which it also tried at 24 other places. Another learned potential climbed from 32 copies of the lowest tops. DFT tried 3 of the lowest paths, and a lower one may exist. Moves between sites and conformers are taken to be faster than the step. One calculator jumped between all these structures, which is the likely cause of any warning on its trajectory's energy.", "known_errors": ["Against 15 barriers of small molecules on Ru, Rh, Ir and NiAl, derived from measurements (three are those of functionals that match molecular beams, one of them RPBE), the mean absolute error was 0.41 eV (46% of the mean size) in rev-vdW-DF2, 0.50 (55%) in r²SCAN+rVV10, 0.35 (39%) in optB88-vdW and 0.16 (18%) in RPBE. On average rev-vdW-DF2 put the 7 from the gas 0.56 eV (77%) too low, the 5 splittings on the surface 0.29 eV (31%) too low and the 3 recombinations 0.28 eV (22%) too high. In rev-vdW-DF2, 29 differences between them of over 0.2 eV (0.87 on average) were 58% off, and 86% had the right sign. So rev-vdW-DF2 missed our pass mark (0.2 eV and 25%, with differences under 50% off and 85% right in sign). RPBE met it. Trends between faces are barely tested. No measured case had a halogen, a precursor or a large ligand, or was on Mo or a silicide.", "A random 162 steps were searched again on PET-MAD alone, about three times as hard and from another seed. In rev-vdW-DF2 its top was over 0.1 eV lower (about 14% of a typical barrier) in 24, and that much higher in 11. Only 10 of the lower ones were converged saddles that lead to the products, and those were at most 0.5 eV lower.", "As a test of the program alone, VASP made r²SCAN+rVV10 single points on the same structures for 1099 steps of smaller fragments without spin. Its barriers differed from our DFT code's by a mean 0.004 eV (0.6% of their mean size), and by at most 0.03."], "outcome": "The top is a saddle that was converged on DFT's forces, with a negative curvature along its mode. DFT relaxations from its two sides gave the structures before and after it. Those could stop at 0.05 eV/Å, so either may be a shelf and no true minimum.", "top_above_the_reactants_eV": {"rev-vdW-DF2": 0.41, "r²SCAN+rVV10": 0.46, "optB88-vdW": 0.4, "RPBE": 0.35, "range": "0.11 eV, 27% of their mean size (0.06 eV without RPBE)"}, "top_above_the_free_molecule_eV": {"rev-vdW-DF2": -1.81, "r²SCAN+rVV10": -1.98, "optB88-vdW": -1.78, "RPBE": -1.0, "range": "0.98 eV, 60% of their mean size (0.20 eV without RPBE)", "signs": "agree"}, "reaction_energy_eV": {"rev-vdW-DF2": -0.15, "r²SCAN+rVV10": -0.12, "optB88-vdW": -0.05, "RPBE": -0.08, "range": "0.10 eV, of values near zero (0.10 eV without RPBE)", "signs": "agree"}, "rates": {"about": "By transition-state theory, at kT/h over the highest in free energy of the top and the two sides, with no tunnelling, diffusion or count of equivalent paths. Where two fragments meet, a constant is per site, and is to be multiplied by both coverages. The adsorbate's atoms vibrate harmonically on a rigid slab, with imaginary modes and those under 50 cm⁻¹ raised to that, which understates the entropy of what is loosely bound.", "°C": [200, 300, 400], "forward": {"rev-vdW-DF2_zero_point_change_to_the_top_eV": -0.01, "rev-vdW-DF2_prefactor_over_the_top_at_300_°C_per_s": "4.0e+12", "log10_rate_constant_per_s": {"rev-vdW-DF2": [8.3, 9.1, 9.6], "r²SCAN+rVV10": [7.8, 8.7, 9.3], "optB88-vdW": [8.5, 9.2, 9.7], "RPBE": [9.0, 9.6, 10.1], "range": [1.2, 0.9, 0.8], "range_without_RPBE": [0.7, 0.5, 0.4]}}, "backward": {"rev-vdW-DF2_zero_point_change_to_the_top_eV": -0.01, "rev-vdW-DF2_prefactor_over_the_top_at_300_°C_per_s": "4.4e+12", "log10_rate_constant_per_s": {"rev-vdW-DF2": [6.7, 7.8, 8.5], "r²SCAN+rVV10": [6.6, 7.7, 8.4], "optB88-vdW": [8.0, 8.8, 9.4], "RPBE": [8.2, 9.0, 9.6], "range": [1.6, 1.3, 1.2], "range_without_RPBE": [1.4, 1.1, 1.0]}}, "from_the_gas": {"about": "Of an ideal gas that is trapped at every collision, and then either leaves or takes this step, on 15 sites a nm².", "collisions_per_site_and_s_at_10_Pa": [4800.0, 4400.0, 4000.0], "log10_chance_per_collision": {"rev-vdW-DF2": [0.0, 0.0, 0.0], "r²SCAN+rVV10": [0.0, 0.0, 0.0], "optB88-vdW": [0.0, 0.0, 0.0], "RPBE": [0.0, 0.0, 0.0], "range": [0.0, 0.0, 0.0], "range_without_RPBE": [0.0, 0.0, 0.0]}}}, "in_rev-vdW-DF2": {"apart": {"SiI2*": "Si to 2 Si and 1 Ti", "I*": "I to 1 Si and 1 Ti", "SiI*": "Si to 3 Si and 2 Ti"}, "along_the_path": {"before": {"eV_against_the_top_on_the_structures_mesh": -0.4, "parting_Si2–I3_Å": 2.52, "bonded": "Si to 2 Si and 1 Ti"}, "top": {"eV_against_the_top_on_the_structures_mesh": 0.0, "parting_Si2–I3_Å": 3.45, "bonded": "Si to 2 Si and 1 Ti; I to 1 Si"}, "after": {"eV_against_the_top_on_the_structures_mesh": -0.36, "parting_Si2–I3_Å": 5.68, "bonded": "Si to 3 Si and 2 Ti; I to 1 Si and 1 Ti"}}, "at_the_top": {"bonds_to_the_slab_Å": {"Si2–Si(s)": [2.43, 2.58], "Si2–Ti(s)": [2.43], "I3–Si(s)": [2.61]}, "own_bonds_Å": {"I1–Si2": 2.45}, "bader_charge_e": -0.52, "bader_charges_e": {"I1": -0.4, "Si2": 0.32, "I3": -0.44}, "work_function_eV": {"clean": 4.68, "with_it": 4.82}, "d_band_centre_of_the_bonded_atoms_when_clean_eV": 1.13, "largest_move_of_a_slab_atom_Å": 0.27, "wavenumbers_cm-1": "56i 20 23 28 51 105 120 177 427", "structure_Å": "I1 0.00 0.00 3.06; Si2 -1.46 -0.36 1.12; I3 -3.60 -2.57 2.67; Ti(s) -2.67 -0.21 -0.98; Si(s) -0.65 -1.80 -0.65; Si(s) -1.41 2.00 0.06; Si(s) -4.14 -2.01 0.19"}}, "notes": ["No barrier was sought between the gas and its adsorbed state."], "run_times": ["a search for a fragment's poses with the learned potential PET-MAD (75 atoms): 354 s on 16 vCPUs (AMD EPYC).", "a search for a step's saddles with the learned potential PET-MAD (75 atoms): 427 s on 16 vCPUs (AMD EPYC).", "rev-vdW-DF2 search for a saddle and its ends in our DFT code, with the learned potential PET-MAD choosing the steps, 2 runs (75 atoms): 456 to 1,032 s each on 16 vCPUs (AMD EPYC).", "rev-vdW-DF2 relaxation of a slab in our DFT code (72 atoms): 25 s on 16 vCPUs (AMD EPYC).", "rev-vdW-DF2 single point on a slab in our DFT code, with a search for lower electronic states, 3 runs (72 to 75 atoms): 15 to 328 s each on 16 vCPUs (AMD EPYC).", "r²SCAN+rVV10 single point on a slab in our DFT code, with a search for lower electronic states, 2 runs (72 to 75 atoms): 68 to 160 s each on 16 vCPUs (AMD EPYC).", "optB88-vdW single point on a slab in our DFT code, with a search for lower electronic states, 2 runs (72 to 75 atoms): 23 to 51 s each on 16 vCPUs (AMD EPYC).", "RPBE single point on a slab in our DFT code, with a search for lower electronic states, 2 runs (72 to 75 atoms): 31 to 41 s each on 16 vCPUs (AMD EPYC).", "searches for saddles and their ends with a learned potential, and not DFT (75 atoms): 20 s on one shared H100.", "rev-vdW-DF2 force constants of an adsorbate by finite differences in our DFT code (75 atoms): 208 s on 16 vCPUs (AMD EPYC)."]}